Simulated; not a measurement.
{"formula": "NaLi2InCl6", "space_group": "R3", "property": "relaxed structure and formation energy", "method": {"name": "r²SCAN", "program": "dft", "known_error": "On oxides and halides in our tests, it missed measured formation enthalpies by 0.07 eV per atom and volumes by 1% on average. Its competing phases and elements may have used any of our builds. Put on one zero, their energies agreed within 0.13 meV per atom in nine of ten, but about one magnetic run in fifty ended in another state."}, "notes": ["A learned potential took the relaxation's first steps, and DFT finished it. No distortion of lower symmetry was looked for, except any that an order of spins or orbitals brings, so the crystal may be unstable against one.", "The hull is built from a list of measured and predicted phases of these elements, in the same method. Most of those were relaxed by a learned potential and then loosely by DFT, which in a few left the potential's cell as it was.", "A label such as Li1 counts that element's sites, in the structure's order.", "The formation energy is relative to bcc Na, bcc Li, tetragonal In and Cl₂ molecules.", "Our list of phases has no other structure of this formula, so none was compared.", "The gap of a halide in r²SCAN is typically 25 to 35% too narrow, by our tests."], "values": {"formation_energy_eV_per_atom": -1.801, "energy_above_hull_meV_per_atom": 10, "cohesive_energy_eV_per_atom": 3.24, "band_gap_eV": 4.33, "gap_is_direct": false, "least_direct_gap_eV": 4.37, "density_g_per_cm3": 2.74, "volume_Å3_per_atom": 22.07, "magnetic_order": "none", "dimensions_of_bonding": 3, "is_polar": true, "nearest_neighbours_Å": {"Li–Cl": 2.47, "In–Cl": 2.52, "Na–Cl": 2.7}, "neighbours": {"Na": "6 Cl (3 at 2.70 and 3 at 2.84 Å) [NaCl₆ octahedron, angles 81 to 101°]", "Li1": "6 Cl (3 at 2.47 and 3 at 2.71 Å) [LiCl₆ octahedron, angles 84 to 97°]", "Li2": "6 Cl (3 at 2.54 and 3 at 2.73 Å) [LiCl₆ octahedron, angles 78 to 99°]", "In": "6 Cl (3 at 2.52 and 3 at 2.55 Å) [InCl₆ octahedron, angles 85 to 96°]", "Cl1": "1 In at 2.52 Å, 2 Li at 2.54 and 2.71 Å and 1 Na at 2.84 Å", "Cl2": "2 Li at 2.47 and 2.73 Å, 1 In at 2.55 Å and 1 Na at 2.70 Å"}, "shortest_distances_of_other_pairs_Å": {"Li–In": 3.48, "Na–Li": 3.56}, "lowest_mixture_of_other_formulas": [{"formula": "LiCl", "space_group": "Fm-3m", "share_of_atoms": 0.4, "formation_energy_eV_per_atom": -2.071, "structure_is_from": "the Materials Project"}, {"formula": "Na3InCl6", "space_group": "P-31c", "share_of_atoms": 0.333, "formation_energy_eV_per_atom": -1.829, "structure_is_from": "the Materials Project"}, {"formula": "InCl3", "space_group": "C2/m", "share_of_atoms": 0.267, "formation_energy_eV_per_atom": -1.399, "structure_is_by_analogy": true}], "energy_above_that_mixture_meV_per_atom": 10}, "structure": {"cell": {"a": 6.516, "c": 18.01}, "sites": [["Na", "3a", 0, 0, 0], ["Li", "3a", 0, 0, 0.1976], ["Li", "3a", 0, 0, 0.7035], ["In", "3a", 0, 0, 0.5102], ["Cl", "9b", 0.003, 0.3429, 0.7713], ["Cl", "9b", 0.045, 0.6955, 0.2659]], "relaxed_in": "r²SCAN", "before_relaxation": {"source": "a calculated one from the Alexandria database", "space_group": "R3", "cell": {"a": 6.594, "c": 18.19}, "sites": [["Na", "3a", 0, 0, 0], ["Li", "3a", 0, 0, 0.1987], ["Li", "3a", 0, 0, 0.7048], ["In", "3a", 0, 0, 0.5115], ["Cl", "9b", 0.0037, 0.3432, 0.7736], ["Cl", "9b", 0.0492, 0.6989, 0.2681]]}}, "notes_on_the_results": {"notes": ["Through its 6 Cl, Na shares a face with 1 Li, edges with 3 Li, and corners with 3 Li and 6 In. Through its 6 Cl, Li1 shares a face with 1 Na, edges with 3 In, and corners with 3 Na and 6 Li (Li–Cl–Li 129 to 139°). Through its 6 Cl, Li2 shares a face with 1 In, edges with 3 Na, and corners with 6 Li (Li–Cl–Li 129 to 139°) and 3 In. Through its 6 Cl, In shares a face with 1 Li, edges with 3 Li, and corners with 6 Na and 3 Li.", "No moments survive from a start with parallel spins.", "The band gap is indirect, from a point near k = (0.28, −0.11, 0.16) to Γ. At their nearest, the two edges' k-points lie 0.28 Å⁻¹ apart. The least direct gap lies at Γ. Here k is in the reciprocal axes of the conventional cell."]}, "run_times": {"relaxation_and_ground_state": ["The learned potential PET-MAD, first guess at the structure, which DFT may not use (10 atoms): 12 s on 4 vCPUs (Intel Xeon).", "r²SCAN single point, 2 runs (10 atoms): 5 s (50 k-points, spin-polarised) and 8 s (200 k-points) on 4 vCPUs (AMD EPYC).", "r²SCAN relaxation (10 atoms, 50 k-points, 4 steps): 7 s on 4 vCPUs (AMD EPYC).", "r²SCAN single point with band energies, 3 runs (10 atoms, 50 k-points): from 5 s (bands at 18 k-points) to 10 s (bands at 15 k-points) on 4 vCPUs, summing to 24 s.", "Together these used 3.7 vCPU-minutes."]}}